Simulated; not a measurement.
{"formula": "SmAu2In", "space_group": "Fm-3m", "property": "relaxed structure and formation energy", "method": {"name": "r²SCAN", "program": "our DFT code", "known_error": "On compounds of trivalent lanthanides with 4f in the core in our tests, it missed measured volumes by 1.5% and five formation enthalpies by 0.1 eV per atom on average. Its competing phases and elements may have used one too. Put on one zero, their energies agreed within 0.13 meV per atom in nine of ten, but about one magnetic run in fifty ended in another state."}, "notes": ["A learned potential took the relaxation's first steps, and DFT finished it. No distortion of lower symmetry was looked for, except any that an order of spins or orbitals brings, so the crystal may be unstable against one.", "The values with spin–orbit coupling rest on a further run, with no atom moved. All the others leave it out. The coupling's change in the states at the Fermi level is from a coarse mesh of k-points, which in our tests left it up to 0.06 per eV per atom off.", "The hull is built from a list of measured and predicted phases of these elements, in the same method. Most of those were relaxed by a learned potential and then loosely by DFT, which in a few left the potential's cell as it was.", "The states at the Fermi level are averaged over about 0.1 eV.", "Our list of phases has no other structure of this formula, so none was compared.", "Sm is calculated as trivalent, with its 4f electrons held in the core, so their moment and levels are left out. Its PAW file is pslibrary's, regenerated with an added f projector that was set by agreement with VASP.", "Holding 4f in the core leaves false steps in formation energy from one lanthanide to the next. The energy above the hull mostly cancels these steps. A frozen 4f shell overstates the lanthanides' contraction. In our r²SCAN tests against measured cells, insulators' volumes were typically 2% too large with Pr or Nd and 1 to 2% too small with Dy to Tm, against 0.5% too large with Y, La or Lu.", "Its values with spin–orbit coupling are our DFT code's without it, plus the changes that VASP finds in r²SCAN, since our DFT code can't add it with our PAW files that hold 4f electrons in the core."], "values": {"formation_energy_eV_per_atom": -0.783, "energy_above_hull_meV_per_atom": 0, "band_gap_eV": 0.0, "states_at_fermi_level_per_eV_per_atom": 0.37, "unenhanced_sommerfeld_coefficient_mJ_per_K2_per_mol_of_atoms": 0.87, "density_g_per_cm3": 12.62, "volume_Å3_per_atom": 21.68, "magnetic_order_without_4f_moments": "none", "formation_energy_with_spin_orbit_eV_per_atom": -0.778, "band_gap_with_spin_orbit_eV": 0.0, "states_at_fermi_level_with_spin_orbit_per_eV_per_atom": 0.38, "dimensions_of_bonding": 3, "is_polar": false, "nearest_neighbours_Å": {"Au–In": 3.04, "Sm–Au": 3.04}, "neighbours": {"Sm": "8 Au at 3.04 Å and 6 In at 3.51 Å", "Au": "4 In at 3.04 Å, 4 Sm at 3.04 Å and 6 Au at 3.51 Å", "In": "8 Au at 3.04 Å and 6 Sm at 3.51 Å"}, "lowest_mixture_of_other_formulas": [{"formula": "Sm4Au10In3", "space_group": "Cmce", "share_of_atoms": 0.654, "formation_energy_eV_per_atom": -0.771, "structure_is_by_analogy": true}, {"formula": "SmAuIn", "space_group": "P-62m", "share_of_atoms": 0.288, "formation_energy_eV_per_atom": -0.869, "structure_is_from": "the Materials Project"}, {"formula": "AuIn2", "space_group": "Fm-3m", "share_of_atoms": 0.058, "formation_energy_eV_per_atom": -0.312, "structure_is_from": "the Materials Project"}], "energy_above_that_mixture_meV_per_atom": -9}, "measured": ["Measured at an unlisted temperature: a = 6.973 Å (Besnus et al., Journal of the Less Common Metals, 1986; COD 1510428). The relaxed volume is 2.3% larger.", "Measured: volume 21.19 Å³/atom (diffraction)."], "structure": {"cell": {"a": 7.026}, "sites": [["Sm", "4a", 0, 0, 0], ["Au", "8c", 0.25, 0.25, 0.25], ["In", "4b", 0.5, 0.5, 0.5]], "relaxed_in": "r²SCAN", "before_relaxation": {"source": "a measured one from the Crystallography Open Database", "space_group": "Fm-3m", "cell": {"a": 6.973}, "sites": [["Sm", "4a", 0, 0, 0], ["Au", "8c", 0.25, 0.25, 0.25], ["In", "4b", 0.5, 0.5, 0.5]]}}, "notes_on_the_results": {"notes": ["The formation energy is relative to rhombohedral Sm, fcc Au and tetragonal In.", "The relaxed crystal is itself among the listed phases, one from the Materials Project, and the Materials Project or the COD lists a sample in its space group.", "No lower state came from starting with parallel or opposed spins."]}, "run_times": {"relaxation_and_ground_state": ["Our DFT code, r²SCAN single point, 9 runs: from 5 s (4 atoms, 7×7×7 k-mesh, spin-polarised, light settings) to 12 s (8 atoms, 256 k-points, spin-polarised, light settings) on 4 vCPUs, summing to 65 s.", "Our DFT code, r²SCAN relaxation, 2 runs (4 atoms, 4 steps): 7 s (432 k-points) and 12 s (14×14×14 k-mesh) on 4 vCPUs (AMD EPYC).", "Our DFT code, r²SCAN single point with band energies (4 atoms, 8×8×8 k-mesh, bands at 96 k-points): 10 s on 4 vCPUs (AMD EPYC)."]}}